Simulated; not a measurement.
{"formula": "Cu3Ag5", "space_group": "P4mm", "property": "optical response and colour of a metal", "method": {"name": "r²SCAN", "program": "dft", "known_error": "In our tests on 21 metals, its reflectance near 633 nm missed the measured one by 4 percentage points in the median, but by 19 to 28 in copper, TiN and AuAl₂, and in an earlier test by 38 in VN."}, "notes": ["The spectrum is that of independent particles, without local fields or spin–orbit coupling. The free electrons' damping isn't calculated, but taken as 0.1 eV. The transitions between bands are smeared by 0.1 eV, and their lifetimes, which would smooth peaks and dips, are left out.", "A reflectance is a flat surface's at normal incidence, and the colour is that of its mirror reflection in daylight. They and ε are means over polarisations. The film is free-standing and has that mean ε, and the sunlight is AM1.5G. The sphere is far smaller than the wavelength, and a value for a range is a mean over photon energy.", "r²SCAN puts the filled d bands of Cu and Ag too high, so any transitions from them begin too low, in a true metal by some tenths of an eV.", "The lowest plasmon is taken as the first energy at which ε₁ rises through zero with an ε₂ under 2, or under 5 if that zero is sharp."], "values": {"unscreened_plasma_energy_of_free_electrons_eV": 8.52, "least_unscreened_plasma_energy_over_polarisations_eV": 8.05, "polarisation_of_plasmon_and_onset": "none, as they are those of the mean ε", "lowest_plasmon_eV": null, "interband_onset_eV": null, "reflectance_percent": {"450 nm": 59, "550 nm": 78, "633 nm": 91, "650 nm": 92}, "permittivity_at_633_nm": {"ε1": -14, "ε2": 2.8}, "interband_ε2": {"0.5 eV": 23, "0.75 eV": 20, "1 eV": 5.9, "1.25 eV": 2.5, "1.5 eV": 1.4, "2 eV": 2.0, "3 eV": 4.7, "5 eV": 4.1}, "plasmonic_quality_−ε1/ε2_at_633_nm": 5.0, "colour_CIELAB": {"L*": 91, "a*": 3, "b*": 16, "C*": 16}, "sunlight_absorbed_by_an_opaque_piece_percent": 15, "daylight_through_a_10_nm_film_percent": 54, "width_of_hyperbolic_range_eV": 0.0, "absorption_of_a_small_sphere_in_water_um2_per_um3": {"400 to 700 nm": 35, "700 to 1350 nm": 0.63}, "mean_interband_ε2_from_800_to_2500_nm": 9.7}, "structure": {"cell": {"a": 2.86, "c": 14.781}, "sites": [["Cu", "1a", 0, 0, 0], ["Cu", "1a", 0, 0, 0.4763], ["Cu", "1b", 0.5, 0.5, 0.0943], ["Ag", "1a", 0, 0, 0.2144], ["Ag", "1a", 0, 0, 0.738], ["Ag", "1b", 0.5, 0.5, 0.3567], ["Ag", "1b", 0.5, 0.5, 0.5958], ["Ag", "1b", 0.5, 0.5, 0.88]], "relaxed_in": "r²SCAN", "starting_structure": "a calculated one from the Open Quantum Materials Database"}, "ground_state": {"method": "r²SCAN", "program": "dft", "energy_above_hull_meV_per_atom": 71, "magnetic_order": "none"}, "notes_on_the_results": {"notes": ["The free electrons' plasma energy is 8.52 eV (8.7 across c and 8.1 along c). The mean ε₁ first rises through zero at 7.53 eV, but with an ε₂ of 2.1 that is too damped to count as a plasmon. With such a loss a zero counts only if its width is under a fifth of its energy, and this one's width is 6.14 eV. The mean ε has no plasmon up to 23 eV.", "Up to 8 eV, the mean ε₂ of the transitions between bands has local peaks of 4.7 at 3.0 eV and 5.8 at 4.2 eV. It is already over 1 at 0.3 eV, the lowest energy that is looked at, so no onset is given.", "Between 0.5 and 5 eV, a small sphere of it in water absorbs with its most prominent peak at 3.48 eV, where its cross-section for each volume is 82 μm² per μm³ and ε is −2.1 + 4.0i for the polarisation that absorbs most. The sphere's plasmon needs ε₁ near −3.5 and a small ε₂.", "The remaining notes are on the crystal's structure and ground state.", "Another structure of this formula, one from OQMD in space group P4/mmm, lies 25 meV per atom below the crystal."]}, "run_times": {"this_property": ["r²SCAN single point with independent-particle optics (8 atoms, 484 k-points, 242-point k-mesh for the optics, 118 bands, k·p interpolation between the k-points): 63 s on 4 vCPUs (AMD EPYC)."]}}